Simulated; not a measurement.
{"formula": "ZrNi5Zn7", "space_group": "Imm2", "property": "relaxed structure and formation energy", "method": {"name": "r²SCAN", "program": "dft", "known_error": "On alloys and other crystals with few anions or none in our tests, it missed measured formation enthalpies by 0.05 eV per atom and volumes by 1.5% on average. Its competing phases and elements may have used any of our builds. Put on one zero, their energies agreed within 0.13 meV per atom in nine of ten, but about one magnetic run in fifty ended in another state."}, "notes": ["A learned potential took the relaxation's first steps, and DFT finished it. No distortion of lower symmetry was looked for, except any that an order of spins or orbitals brings, so the crystal may be unstable against one.", "The hull is built from a list of measured and predicted phases of these elements, in the same method. Most of those were relaxed by a learned potential and then loosely by DFT, which in a few left the potential's cell as it was.", "In our tests the cohesive energies of 22 transition metals missed by 0.4 eV per atom on average, and a compound carries its elements' errors in proportion.", "The states at the Fermi level are averaged over about 0.1 eV.", "A label such as Ni1 counts that element's sites, in the structure's order.", "The formation energy is relative to ω-Zr (lower in r²SCAN than its usual form), ferromagnetic fcc Ni and hcp Zn.", "Our list of phases has no other structure of this formula, so none was compared."], "values": {"formation_energy_eV_per_atom": -0.262, "energy_above_hull_meV_per_atom": 32, "cohesive_energy_eV_per_atom": 3.28, "band_gap_eV": 0.0, "states_at_fermi_level_per_eV_per_atom": 0.54, "unenhanced_sommerfeld_coefficient_mJ_per_K2_per_mol_of_atoms": 1.28, "density_g_per_cm3": 8.24, "volume_Å3_per_atom": 13.06, "magnetic_order": "none", "dimensions_of_bonding": 3, "is_polar": true, "nearest_neighbours_Å": {"Ni–Ni": 2.41, "Ni–Zn": 2.41, "Zr–Zn": 2.71}, "neighbours": {"Zr": "10 Zn at 2.71 to 3.29 Å and 6 Ni (2 at 2.87 and 4 at 2.94 Å)", "Ni1": "4 Ni at 2.41 Å, 6 Zn (2 at 2.52, 2 at 2.61 and 2 at 2.75 Å) and 2 Zr at 2.87 Å [distorted icosahedron]", "Ni2": "3 Ni (1 at 2.41, 1 at 2.43 and 1 at 2.48 Å), 7 Zn at 2.41 to 2.58 Å and 1 Zr at 2.94 Å", "Zn1": "4 Ni at 2.51 Å, 5 Zn (2 at 2.57, 1 at 2.63 and 2 at 2.86 Å) and 1 Zr at 2.95 Å", "Zn2": "6 Ni (4 at 2.58 and 2 at 2.75 Å), 7 Zn (1 at 2.63, 2 at 2.66 and 4 at 2.96 Å) and 1 Zr at 2.71 Å", "Zn3": "4 Ni at 2.45 Å, 6 Zn (2 at 2.55, 2 at 2.57 and 2 at 2.71 Å) and 2 Zr at 3.29 Å", "Zn4": "5 Ni (2 at 2.41, 2 at 2.46 and 1 at 2.52 Å), 5 Zn at 2.55 to 2.86 Å and 2 Zr at 3.03 Å", "Zn5": "5 Ni (2 at 2.49, 2 at 2.58 and 1 at 2.61 Å), 6 Zn at 2.61 to 2.96 Å and 1 Zr at 2.89 Å"}, "lowest_mixture_of_other_formulas": [{"formula": "ZrNi2Zn3", "space_group": "P6/mmm", "share_of_atoms": 0.462, "formation_energy_eV_per_atom": -0.357, "structure_is_from": "Alexandria"}, {"formula": "NiZn", "space_group": "P4/mmm", "share_of_atoms": 0.395, "formation_energy_eV_per_atom": -0.254, "structure_is_from": "the Materials Project"}, {"formula": "Ni16Zn53", "space_group": "Cmce", "share_of_atoms": 0.143, "formation_energy_eV_per_atom": -0.201, "structure_is_from": "the Materials Project"}], "energy_above_that_mixture_meV_per_atom": 32}, "structure": {"cell": {"a": 4.911, "b": 8.338, "c": 8.294}, "sites": [["Zr", "2a", 0, 0, 0], ["Ni", "2b", 0, 0.5, 0.3216], ["Ni", "8e", 0.2471, 0.246, 0.7933], ["Zn", "2a", 0, 0, 0.3561], ["Zn", "2a", 0, 0, 0.6732], ["Zn", "2b", 0, 0.5, 0.7632], ["Zn", "4d", 0, 0.2905, 0.5398], ["Zn", "4d", 0, 0.3435, 0.0493]], "relaxed_in": "r²SCAN", "before_relaxation": {"source": "a calculated one from the Alexandria database", "space_group": "Imm2", "cell": {"a": 4.988, "b": 8.445, "c": 8.426}, "sites": [["Zr", "2a", 0, 0, 0], ["Ni", "2b", 0, 0.5, 0.3282], ["Ni", "8e", 0.2462, 0.2449, 0.8021], ["Zn", "2a", 0, 0, 0.3573], ["Zn", "2a", 0, 0, 0.6761], ["Zn", "2b", 0, 0.5, 0.7729], ["Zn", "4d", 0, 0.2938, 0.5481], ["Zn", "4d", 0, 0.3413, 0.0579]]}}, "notes_on_the_results": {"notes": ["The relaxed crystal is itself among the listed phases, one from Alexandria.", "No lower state came from starting with parallel or opposed spins."]}, "run_times": {"relaxation_and_ground_state": ["The learned potential PET-OMat, first guess at the structure, which DFT may not use (13 atoms): 12 s on 4 vCPUs (AMD EPYC).", "r²SCAN single point, 6 runs (13 atoms): from 8 s (48 k-points, spin-polarised) to 28 s (180 k-points, spin-polarised, light settings) on 4 vCPUs (AMD EPYC), summing to 2.1 min.", "r²SCAN single point, 5 runs: from 13 s (13 atoms, 180 k-points, spin-polarised, light settings) to 51 s (26 atoms, 90 k-points, spin-polarised, light settings) on 16 vCPUs, summing to 2.1 min.", "r²SCAN relaxation (13 atoms, 256 k-points, 6 steps): 18 s on 16 vCPUs (AMD EPYC).", "r²SCAN single point with band energies (13 atoms, 256 k-points, bands at 228 k-points): 20 s on 16 vCPUs (AMD EPYC).", "Together these used 52 vCPU-minutes."]}}